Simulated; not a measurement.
{"formula": "Ta4NiIr", "space_group": "I422", "property": "electric field gradients and quadrupole couplings", "method": {"name": "r²SCAN", "program": "our DFT code", "known_error": "These runs use's own PAW data, which differ from the ground state's."}, "notes": ["The gradients are for atoms at rest. Vzz is the tensor's principal value of largest size. A coupling is the size of eQVzz/h, for the isotope's tabulated quadrupole moment Q (Stone, IAEA, INDC(NDS)-0833, 2021).", "Spin–orbit coupling is left out, which can move the gradients at and beside Ta and Ir. In our tests it moved some heavy elements' by next to nothing, and Bi's in Bi₂Se₃ by over half."], "caution": "Some of these results are doubtful; see the notes after them.", "values": {"sites": {"Ta": {"Vzz_1e21_V_per_m2": -9.88, "asymmetry": 0.9, "isotope": "181Ta", "quadrupole_coupling_size_MHz": 757, "highest_NQR_line_MHz": 148}, "Ni": {"Vzz_1e21_V_per_m2": 0.49, "asymmetry": 0.0, "isotope": "61Ni", "quadrupole_coupling_size_MHz": 1.9, "highest_NQR_line_MHz": 0.952}, "Ir": {"Vzz_1e21_V_per_m2": -3.99, "asymmetry": 0.0, "Vzz_axis": "along c (towards a neighbouring Ni)", "isotope": "191Ir", "quadrupole_coupling_size_MHz": 78.8, "highest_NQR_line_MHz": 39.4}}}, "structure": {"cell": {"a": 6.264, "c": 5.019}, "sites": [["Ta", "8j", 0.3424, 0.8424, 0.25], ["Ni", "2a", 0, 0, 0], ["Ir", "2b", 0, 0, 0.5]], "relaxed_in": "r²SCAN", "starting_structure": "a guess, made by putting other elements into another crystal's structure, and relaxing or resizing it with learned potentials"}, "ground_state": {"method": "r²SCAN", "program": "our DFT code", "energy_above_hull_meV_per_atom": 77, "magnetic_order": "none"}, "notes_on_the_results": {"notes": ["By Löwdin's projections in our DFT code, Ir's d orbitals hold 7.86 electrons, and dxy + dx²−y² − (dxz + dyz)/2 − dz² is +0.03, with z along the axis of Vzz. These counts move charge from anions to cations, so they compare only between sites with like neighbours, and to about 0.03 electron. A positive imbalance makes Vzz more positive, but uneven p orbitals, which aren't counted, often outweigh it.", "The gradient at Ir is less sure than the known error says.", "The gradient at Ni is less sure than the known error says. In our repeats of gradients over 0.3 × 10²¹ V/m² that passed our other checks, our DFT code's and VASP's sizes differed by over a quarter at 17 of 48 sites of Ni, against 4% of the sites of most other elements.", "At Ta and Ni, a coarser mesh of k-points may change the gradient by up to a quarter, or by 0.04 × 10²¹ V/m² where it is small.", "Where the asymmetry is near 1, Vzz's sign and axis say little."]}, "run_times": {"this_property": ["Our DFT code, r²SCAN single point with electric field gradients (6 atoms, 16×16×16 k-mesh): 99 s on 4 vCPUs (Intel Xeon).", "Our DFT code, r²SCAN single point with electric field gradients on a coarser k-mesh as a check (6 atoms, 13×13×13 k-mesh): 83 s on 4 vCPUs (Intel Xeon).", "Our DFT code, r²SCAN single point (6 atoms, 864 k-points): 23 s on 4 vCPUs (AMD EPYC).", "Together these used 14 vCPU-minutes."]}}